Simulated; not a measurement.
{"formula": "Sb4Se3S3", "space_group": "Pmc2_1", "property": "vacancy", "of": {"defect": "S vacancy", "site": ["S", "2b", 0.5, 0.4454, 0.2651], "charge": 0}, "method": {"name": "r²SCAN+rVV10 supercell, relaxed in a fixed cell", "program": "dft", "known_error": "In 25 pure metals the vacancy's energy was 0.3 eV from the measured one on average and up to 1.1 eV off, and five vacancies other than O's in compounds with a gap were 0.2 to 1.1 eV too low; no alloy or metallic compound was checked, and of magnetic compounds only two oxides, whose O vacancies were 0.3 and 0.9 eV too high."}, "notes": ["It is in a supercell of 60 atoms that repeats every 11.4 Å.", "In the compound the chemical potential of S is at most its element's, and wherever it is lower, the vacancy costs less by as much.", "Only the neutral defect was calculated, though in a crystal with a gap a charged one may cost less.", "An element's sites are numbered in the order in which the structure lists them.", "The values leave out spin–orbit coupling.", "The remaining notes are on the crystal's structure and ground state.", "Without spin–orbit coupling, a narrow gap in r²SCAN+rVV10 of a compound of Sb, Te, Hg or Tl can be too wide as well as too narrow."], "values": {"formation_energy_with_its_atom_put_in_its_element_eV": 1.79, "the_same_with_no_atom_moved_eV": 2.14, "element_as": "orthorhombic S₈ (space group Fddd)", "change_of_net_moment_muB": 0.0}, "structure": {"cell": {"a": 3.913, "b": 11.407, "c": 11.611}, "sites": [["Sb", "2a", 0, 0.0885, 0], ["Sb", "2a", 0, 0.2937, 0.3222], ["Sb", "2b", 0.5, 0.2098, 0.6225], ["Sb", "2b", 0.5, 0.4212, 0.9395], ["Se", "2a", 0, 0.049, 0.6869], ["Se", "2a", 0, 0.3815, 0.5285], ["Se", "2b", 0.5, 0.1233, 0.4152], ["S", "2a", 0, 0.3099, 0.8472], ["S", "2b", 0.5, 0.1968, 0.0932], ["S", "2b", 0.5, 0.4454, 0.2651]], "relaxed_in": "r²SCAN+rVV10", "starting_structure": "a calculated one from the Materials Project"}, "ground_state": {"method": "r²SCAN+rVV10", "program": "dft", "energy_above_hull_meV_per_atom": 7, "magnetic_order": "none"}, "notes_on_the_results": {"notes": ["Of the sites that DFT relaxed, the cheapest is S3.", "Relaxing moves the nearest atoms: 3 Sb by 0.03 to 0.44 Å inwards. The distances that shorten by 0.4 Å or more, to under 3.6 Å, are 2 Sb–Sb from 4.03 to 3.48 Å.", "The crystal's gap in r²SCAN+rVV10 is 1.15 eV, and the vacancy leaves no level deep in it, and no free electrons or holes. Its filled levels lie up to about 0.3 eV above the valence band, so any electrons that it frees lie there or lower.", "A learned potential (PET-OMat) gave DFT its first guesses, and found no other low minimum by pushing the atoms around this vacancy. From the undistorted crystal, DFT reached the same energy. Also relaxed: S2, at the same energy (its largest move is Sb's 0.37 Å and its shortest new contact is Sb–Se at 2.82 Å); S1, 0.05 eV higher (its largest move is Sb's 0.28 Å, its shortest new contact is Sb–Sb at 3.38 Å and its highest filled level lies about 0.4 eV above the valence band)."]}, "run_times": {"this_property": ["The learned potential PET-OMat, relaxations of a supercell with a vacancy (59 atoms, 3 defect positions): 47 s on 16 vCPUs (Intel Xeon).", "r²SCAN+rVV10 relaxation in a fixed cell, 6 runs (4 k-points): from 41 s (59 atoms, 7 steps) to 63 s (59 atoms, 10 steps) on 16 vCPUs (AMD EPYC), summing to 5.3 min.", "r²SCAN+rVV10 single point, 17 runs: from 15 s (59 atoms, 4 k-points) to 90 s (59 atoms, 3×3×3 k-mesh) on 16 vCPUs, summing to 11 min.", "Together these used 4.6 vCPU-hours.", "Its runs, timed or not, include those on the perfect crystal, but not any shared ones behind its element's energy."]}}